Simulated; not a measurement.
{"series": "Permittivity and gap: rutile TiO₂, as a (101) film strained towards the lattice of MoO₂", "what_changes": "the share of the misfit", "about": "These values are gathered from the members' own records, and the series may have further members that aren't given here. A pair of members is compared in the methods that have both. The methods disagree on it if two put it in opposite orders, each by more than any stated margin, and it's otherwise too close to tell if one is within that margin. Signs are counted likewise. A percentage is null where the mean size is within the margin. Agreement between methods doesn't show that they're right.", "quantities": [{"quantity": "1000 over the static permittivity normal to the film", "methods_and_checks": ["DFT in VASP at 0 K, in small ordered cells, from structures that the learned potential PET-MAD proposed. Each functional has its own relaxations. A ferroelectric cell's permittivity is that of one frozen domain. So a dopant or strain that makes it more polar can lower it here, and yet raise it at room temperature, by bringing the Curie point nearer. No such permittivity has a check against measurements. Of the checks against measurements that bear on such cells, r²SCAN+rVV10 passed 1 and missed 3, as the members' records say. Undoped rutile TiO₂ is much too soft here. Its permittivity in r²SCAN+rVV10 is about 270 along a and 440 along c, against a measured 90 and 167 at room temperature, and 115 and 251 at 4 K (Samara and Peercy). So it probably turns polar too readily with strain or dopants. In PBEsol even the stress-free crystal distorts, by its vibration at (½, ½, ¼), which the real one doesn't."], "members": [{"member": "0%", "note": "Its own record lists a doubt.", "r²SCAN+rVV10": 2.6, "PBEsol": 1.4, "LDA": 3.4}, {"member": "25%", "note": "Its own record lists a doubt.", "r²SCAN+rVV10": 2.9, "PBEsol": 2.2, "LDA": 2.5}, {"member": "50%", "note": "Its own record lists a doubt.", "r²SCAN+rVV10": 4.1, "PBEsol": 3.5, "LDA": 2.8}, {"member": "100%", "r²SCAN+rVV10": 8.1, "PBEsol": 7.4, "LDA": 6.6}], "agreement": {"margin": 0.3, "all methods": {"on_each_member's_sign": {"agree": 4, "disagree": 0}, "on_each_pair's_order": {"agree": 3, "disagree": 2, "too_close_to_tell": 1}}, "PBEsol against r²SCAN+rVV10": {"on_each_member's_sign": {"agree": 4, "disagree": 0}, "on_each_pair's_order": {"agree": 5, "disagree": 0, "too_close_to_tell": 1}, "mean_difference": -0.8, "mean_absolute_difference_as_percent_of_the_mean_size": 18.1, "mean_absolute_difference_in_changes_between_members_as_percent_of_their_mean_size": 10.2}, "LDA against r²SCAN+rVV10": {"on_each_member's_sign": {"agree": 4, "disagree": 0}, "on_each_pair's_order": {"agree": 3, "disagree": 1, "too_close_to_tell": 2}, "mean_difference": -0.6, "mean_absolute_difference_as_percent_of_the_mean_size": 22.6, "mean_absolute_difference_in_changes_between_members_as_percent_of_their_mean_size": 44.1}}}, {"quantity": "1000 over the mean static permittivity", "methods_and_checks": ["DFT in VASP at 0 K, in small ordered cells, from structures that the learned potential PET-MAD proposed. Each functional has its own relaxations. A ferroelectric cell's permittivity is that of one frozen domain. So a dopant or strain that makes it more polar can lower it here, and yet raise it at room temperature, by bringing the Curie point nearer. No such permittivity has a check against measurements. Of the checks against measurements that bear on such cells, r²SCAN+rVV10 passed 1 and missed 3, as the members' records say. Undoped rutile TiO₂ is much too soft here. Its permittivity in r²SCAN+rVV10 is about 270 along a and 440 along c, against a measured 90 and 167 at room temperature, and 115 and 251 at 4 K (Samara and Peercy). So it probably turns polar too readily with strain or dopants. In PBEsol even the stress-free crystal distorts, by its vibration at (½, ½, ¼), which the real one doesn't."], "members": [{"member": "0%", "note": "Its own record lists a doubt.", "r²SCAN+rVV10": 3.1, "PBEsol": 2.1, "LDA": 4.1}, {"member": "25%", "note": "Its own record lists a doubt.", "r²SCAN+rVV10": 3.0, "PBEsol": 2.8, "LDA": 2.4}, {"member": "50%", "note": "Its own record lists a doubt.", "r²SCAN+rVV10": 4.1, "PBEsol": 4.0, "LDA": 2.6}, {"member": "100%", "r²SCAN+rVV10": 7.5, "PBEsol": 7.7, "LDA": 6.2}], "agreement": {"margin": 0.3, "all methods": {"on_each_member's_sign": {"agree": 4, "disagree": 0}, "on_each_pair's_order": {"agree": 3, "disagree": 2, "too_close_to_tell": 1}}, "PBEsol against r²SCAN+rVV10": {"on_each_member's_sign": {"agree": 4, "disagree": 0}, "on_each_pair's_order": {"agree": 5, "disagree": 0, "too_close_to_tell": 1}, "mean_difference": -0.275, "mean_absolute_difference_as_percent_of_the_mean_size": 8.5, "mean_absolute_difference_in_changes_between_members_as_percent_of_their_mean_size": 25.5}, "LDA against r²SCAN+rVV10": {"on_each_member's_sign": {"agree": 4, "disagree": 0}, "on_each_pair's_order": {"agree": 3, "disagree": 1, "too_close_to_tell": 2}, "mean_difference": -0.6, "mean_absolute_difference_as_percent_of_the_mean_size": 24.9, "mean_absolute_difference_in_changes_between_members_as_percent_of_their_mean_size": 56.6}}}, {"quantity": "the permittivity between fields of ±1 MV/cm normal to the film", "methods_and_checks": ["DFT in VASP at 0 K, in small ordered cells, from structures that the learned potential PET-MAD proposed. Each functional has its own relaxations. Of the checks against measurements that bear on such cells, r²SCAN+rVV10 passed none and missed 1, as the members' records say."], "members": [{"member": "0%", "note": "Its own record lists a doubt.", "r²SCAN+rVV10": 273.0, "PBEsol": 366.0, "LDA": 238.0}, {"member": "25%", "note": "Its own record lists a doubt.", "r²SCAN+rVV10": 310.0, "PBEsol": 402.0, "LDA": 275.0}, {"member": "50%", "note": "The field switches it in PBEsol. Its own record lists a doubt.", "r²SCAN+rVV10": 348.0, "PBEsol": 430.0, "LDA": 321.0}, {"member": "100%", "r²SCAN+rVV10": 126.0, "PBEsol": 138.0, "LDA": 161.0}], "agreement": {"margin": 9.6, "all methods": {"on_each_member's_sign": {"agree": 4, "disagree": 0}, "on_each_pair's_order": {"agree": 6, "disagree": 0}}, "PBEsol against r²SCAN+rVV10": {"on_each_member's_sign": {"agree": 4, "disagree": 0}, "on_each_pair's_order": {"agree": 6, "disagree": 0}, "mean_difference": 69.8, "mean_absolute_difference_as_percent_of_the_mean_size": 26.4, "mean_absolute_difference_in_changes_between_members_as_percent_of_their_mean_size": 36.0}, "LDA against r²SCAN+rVV10": {"on_each_member's_sign": {"agree": 4, "disagree": 0}, "on_each_pair's_order": {"agree": 6, "disagree": 0}, "mean_difference": -15.5, "mean_absolute_difference_as_percent_of_the_mean_size": 12.5, "mean_absolute_difference_in_changes_between_members_as_percent_of_their_mean_size": 31.0}}}, {"quantity": "the gap, in eV", "methods_and_checks": ["DFT in VASP at 0 K, in small ordered cells, from structures that the learned potential PET-MAD proposed. Each functional has its own relaxations, but for the hybrids and any G₀W₀, which are on the r²SCAN+rVV10 structures. Of the checks against measurements that bear on such cells, HSE06 passed 1 and missed none, as the members' records say."], "members": [{"member": "0%", "note": "Its own record lists a doubt.", "r²SCAN+rVV10": 2.21, "PBEsol": 1.87, "LDA": 1.84, "HSE06": 3.4, "dielectric-dependent hybrid": 3.0}, {"member": "25%", "note": "Its own record lists a doubt.", "r²SCAN+rVV10": 2.23, "PBEsol": 1.91, "LDA": 1.85, "HSE06": 3.42, "dielectric-dependent hybrid": 3.04}, {"member": "50%", "note": "Its own record lists a doubt.", "r²SCAN+rVV10": 2.29, "PBEsol": 1.96, "LDA": 1.9, "HSE06": 3.47, "dielectric-dependent hybrid": 3.13}, {"member": "100%", "r²SCAN+rVV10": 2.46, "PBEsol": 2.13, "LDA": 2.06, "HSE06": 3.64, "dielectric-dependent hybrid": 3.38}], "agreement": {"margin": 0.02, "all methods": {"on_each_member's_sign": {"agree": 4, "disagree": 0}, "on_each_pair's_order": {"agree": 5, "disagree": 0, "too_close_to_tell": 1}}, "PBEsol against r²SCAN+rVV10": {"on_each_member's_sign": {"agree": 4, "disagree": 0}, "on_each_pair's_order": {"agree": 5, "disagree": 0, "too_close_to_tell": 1}, "mean_difference": -0.33, "mean_absolute_difference_as_percent_of_the_mean_size": 14.4, "mean_absolute_difference_in_changes_between_members_as_percent_of_their_mean_size": 7.4}, "LDA against r²SCAN+rVV10": {"on_each_member's_sign": {"agree": 4, "disagree": 0}, "on_each_pair's_order": {"agree": 5, "disagree": 0, "too_close_to_tell": 1}, "mean_difference": -0.385, "mean_absolute_difference_as_percent_of_the_mean_size": 16.8, "mean_absolute_difference_in_changes_between_members_as_percent_of_their_mean_size": 12.3}, "HSE06 against r²SCAN+rVV10": {"on_each_member's_sign": {"agree": 4, "disagree": 0}, "on_each_pair's_order": {"agree": 5, "disagree": 0, "too_close_to_tell": 1}, "mean_difference": 1.19, "mean_absolute_difference_as_percent_of_the_mean_size": 51.6, "mean_absolute_difference_in_changes_between_members_as_percent_of_their_mean_size": 4.9}, "dielectric-dependent hybrid against r²SCAN+rVV10": {"on_each_member's_sign": {"agree": 4, "disagree": 0}, "on_each_pair's_order": {"agree": 5, "disagree": 0, "too_close_to_tell": 1}, "mean_difference": 0.84, "mean_absolute_difference_as_percent_of_the_mean_size": 36.6, "mean_absolute_difference_in_changes_between_members_as_percent_of_their_mean_size": 51.9}}}]}